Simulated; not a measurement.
{"formula": "EuPt2", "space_group": "Fd-3m", "property": "surface energy and work function", "of": {"face": "(1 0 0)", "termination": "half a plane of Eu, with 2 Pt at 0.97 Å beneath it as cut"}, "method": {"name": "r²SCAN on a slab", "program": "dft", "known_error": "In our r²SCAN tests on four faces of Fe and Ni, work functions were 0.25 to 1.0 eV too low, and Fe's mean surface energy matched measurement; other magnets' are untested."}, "notes": ["The slab was started in the crystal's magnetic order, and no other was tried at the face.", "The surface stress is rough: in our test on one face of a metal, it went from 0.8 to 1.9 N/m with the mesh and the thickness.", "The moments are sizes, for each element's outermost atoms, however deep those lie. Each is within a sphere whose radius is about 0.4 of its atom's shortest bond, so a change in that bond at the face changes the value by that alone.", "The cut leaves half of one plane on each side, and a face that ends in a whole plane can have very different values.", "The cut breaks 33.3 Eu–Pt (3.21 Å), 13.3 Pt–Pt (2.74 Å) and 6.7 Eu–Eu (3.35 Å) bonds per nm², for the two new faces together.", "The slab is bare and stoichiometric. A learned potential (PET-OMat) chose its cut and starting positions, from which r²SCAN relaxed it. A reconstruction may have been missed, and no other thickness was tried.", "The values leave out spin–orbit coupling.", "The remaining notes are on the crystal's structure and ground state.", "r²SCAN puts Eu's filled 4f levels too high, which narrows the gap of a compound of divalent Eu or closes it, and its volume can be 5% too small.", "r²SCAN can choose the wrong magnetic order in a metal."], "caution": "The crystal's structure or ground state is in some doubt; see the notes after the results.", "structure": {"origin_choice": 2, "cell": {"a": 7.744}, "sites": [["Eu", "8a", 0.125, 0.125, 0.125], ["Pt", "16d", 0.5, 0.5, 0.5]], "relaxed_in": "r²SCAN", "starting_structure": "a measured one from the Crystallography Open Database", "slab": {"atoms": 36, "thickness_A": 11.6, "surface_cell": {"a": 7.74, "b": 7.74, "gamma": 90.0}}}, "values": {"surface_energy_J_per_m2": 1.38, "work_function_eV": 3.25, "tensile_surface_stress_averaged_over_directions_N_per_m": 1.4, "outer_atoms_move_out_from_slab_middle_A": {"Eu": -0.08}, "moment_within_spheres_of_topmost_atoms_μB": {"Eu": 6.9}, "their_moment_within_spheres_in_the_crystal_μB": {"Eu": 6.82}}, "ground_state": {"method": "r²SCAN", "program": "dft", "energy_above_hull_meV_per_atom": 0, "magnetic_order": "ferromagnetic"}, "notes_on_the_results": {"notes": ["Another cut of this face gives 1.46 J/m², as the mean of its two sides.", "Another cut of this face gives 1.41 J/m².", "The remaining notes are on the crystal's structure and ground state.", "Spin–orbit coupling takes the ground state's density of states at the Fermi level from 1.00 to 1.24 per eV per atom. So large a change may come from a sharp peak, and is then unreliable."]}, "run_times": {"this_property": ["The learned potential PET-OMat, first guess at the structure, which DFT may not use (6 atoms): 11 s on 4 vCPUs (Intel Xeon).", "The learned potential PET-OMat, screening and relaxations of candidate slabs, 3 runs (at most 96 atoms): from 26 s (1 face) to 90 s (7 faces) on 16 vCPUs, summing to 2.7 min.", "r²SCAN relaxation in a fixed cell, 7 runs (spin-polarised, cell with vacuum): from 58 s (18 atoms, 49 k-points, 4 steps) to 2.7 min (36 atoms, 28 k-points, 5 steps) on 16 vCPUs (AMD EPYC), summing to 11 min.", "r²SCAN single point, 10 runs (spin-polarised): from 55 s (12 atoms, 833 k-points) to 3.0 min (36 atoms, 60 k-points, cell with vacuum) on 16 vCPUs, summing to 18 min.", "r²SCAN single point, 3 runs (6 atoms, spin-polarised): from 1.9 min (1,500 k-points) to 3.5 min (1,680 k-points) on 4 vCPUs (AMD EPYC), summing to 7.5 min.", "Together these used 9.0 vCPU-hours.", "These runs were for 7 cuts of its faces together."]}}